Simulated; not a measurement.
{"formula": "MgNiPtGa", "space_group": "I-4m2", "property": "optical response and colour of a metal", "method": {"name": "r²SCAN", "program": "dft", "known_error": "In our tests on 21 metals, its reflectance near 633 nm missed the measured one by 4 percentage points in the median, but by 19 to 28 in copper, TiN and AuAl₂, and in an earlier test by 38 in VN."}, "notes": ["The spectrum is that of independent particles, without local fields or spin–orbit coupling. The free electrons' damping isn't calculated, but taken as 0.1 eV. The transitions between bands are smeared by 0.1 eV, and their lifetimes, which would smooth peaks and dips, are left out.", "A reflectance is a flat surface's at normal incidence, and the colour is that of its mirror reflection in daylight. They and ε are means over polarisations. The film is free-standing and has that mean ε, and the sunlight is AM1.5G. The sphere is far smaller than the wavelength, and a value for a range is a mean over photon energy. The dip is the lowest clear local minimum from 390 to 750 nm, and its place is only rough.", "The lowest plasmon is taken as the first energy at which ε₁ rises through zero with an ε₂ under 2, or under 5 if that zero is sharp. The strongest peak of energy loss can lie far higher. Over 8 eV ε₁ often grazes zero, so the plasmon can be many eV wide, and another zero could have counted. Its energy hasn't been tested against measurement."], "values": {"unscreened_plasma_energy_of_free_electrons_eV": 6.43, "least_unscreened_plasma_energy_over_polarisations_eV": 5.11, "polarisation_of_plasmon_and_onset": "along c", "lowest_plasmon_eV": 17.32, "interband_onset_eV": null, "reflectance_percent": {"450 nm": 50, "550 nm": 51, "633 nm": 59, "650 nm": 60}, "permittivity_at_633_nm": {"ε1": -5.6, "ε2": 15}, "dip_in_reflectance": {"wavelength_nm": 490, "reflectance_percent": 49}, "interband_ε2": {"0.5 eV": 28, "0.75 eV": 41, "1 eV": 21, "1.25 eV": 18, "1.5 eV": 16, "2 eV": 14, "3 eV": 14, "5 eV": 9.0}, "plasmonic_quality_−ε1/ε2_at_633_nm": 0.39, "colour_CIELAB": {"L*": 78, "a*": 5, "b*": 2, "C*": 5}, "sunlight_absorbed_by_an_opaque_piece_percent": 37, "daylight_through_a_10_nm_film_percent": 33, "width_of_hyperbolic_range_eV": 0.0, "absorption_of_a_small_sphere_in_water_um2_per_um3": {"400 to 700 nm": 18, "700 to 1350 nm": 5.4}, "mean_interband_ε2_from_800_to_2500_nm": 25}, "structure": {"cell": {"a": 3.967, "c": 7.033}, "sites": [["Mg", "2a", 0, 0, 0], ["Ni", "2c", 0, 0.5, 0.25], ["Pt", "2d", 0, 0.5, 0.75], ["Ga", "2b", 0, 0, 0.5]], "relaxed_in": "r²SCAN", "starting_structure": "a calculated one from the Alexandria database"}, "ground_state": {"method": "r²SCAN", "program": "dft", "energy_above_hull_meV_per_atom": 91, "magnetic_order": "none"}, "notes_on_the_results": {"notes": ["The free electrons' plasma energy is 6.43 eV (5.1 across c and 8.5 along c). The plasmon is given for light polarised along c, where the crystal conducts best. That polarisation's ε₁ first rises through zero at 4.45 eV, but with an ε₂ of 6.2 that is too damped to count as a plasmon. The lowest zero that is sharp, or has little loss, is the plasmon at 17.32 eV.", "Up to 8 eV, the mean ε₂ of the transitions between bands has local peaks of 42 at 0.7 eV and 9.0 at 5.0 eV. For light polarised along c, the ε₂ of the transitions between bands is already over 1 at 0.3 eV, the lowest energy that is looked at, so no onset is given. A clear window, in which it stays under 1 just above the plasmon, is looked for only where the plasmon lies under 5 eV.", "At 633 nm, by axis, ε is −2.7 + 16i across c and −12 + 12i along c. Depending on the polarisation, it reflects 54% across c and 70% along c, a contrast of 16 points.", "The absorption of a small sphere of it in water has no strong, clear peak between 0.5 and 5 eV, but rises to 53 μm² per μm³ by 5 eV. The sphere's plasmon needs ε₁ near −3.5 and a small ε₂.", "From 2.21 eV to 2.76 eV, ε₁ is negative for one polarisation and positive for another, and that is the widest of several such stretches. But to count as hyperbolic it has to be larger in size than ε₂ in both, and no such range is 0.05 eV wide. Within that stretch it comes nearest at 2.44 eV, where ε is 2.5 + 14i across c and −5.6 + 10i along c."]}, "run_times": {"this_property": ["r²SCAN single point with independent-particle optics (4 atoms, 1,024 k-points, 59 bands, k·p interpolation between the k-points): 43 s on 4 vCPUs (AMD EPYC)."]}}